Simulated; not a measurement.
{"stack": "Al₂O₃ on In₀.₅Ga₀.₅As(110)", "model": "The clean cell has 262 atoms and is 11.8 × 12.5 Å in the plane. It repeats 18 Å of In₀.₅Ga₀.₅As and 12 Å of amorphous Al₂O₃, with no vacuum. The cell is a periodic stack of 18 Å of In₀.₅Ga₀.₅As(110), at its own r²SCAN lattice in the plane, and 12 Å of amorphous Al₂O₃, of about 3.2 g/cm³. The alloy is ordered, with In and Ga in alternate (110) planes, and Ga in the outer ones. The channel's two faces have 8 Ga–O, 4 As–Al, 2 Ga–H and 2 As–H bonds. The film has just enough oxygen to close every shell. The learned potentials NEP89 and PET-MAD melted the film and cooled it over about 110 ps, with restraints that kept the faces' chosen bonds, the layers and a small dipole, and kept it from crystallising. It was chosen from several such quenches for a clean gap and a weak field in the channel, in r²SCAN. r²SCAN made and undid 12 defects in it, to let it settle, and relaxed its atoms and its period. A real interface has many local structures, and this is only one model. Its faces' As was allowed to bond to the film's metal but not to O, which sets a large dipole. Six As and two Ga atoms there are threefold. In HSE06 the film's bands, and probably its defects' levels with them, lie 1.5 eV lower against the channel than on a cation-terminated (001) face, and the barrier for electrons is 1.2 eV in place of 2.8. Measured barriers are nearer the latter.", "method": "Plane-wave PAW DFT, with waves that fade out about a cutoff of 510 eV and end at 561, the one k-point (¼, ¼, ¼) and 0.01 eV of Gaussian smearing. The meta-GGA r²SCAN and the screened hybrid HSE06 each relaxed all the atoms, at a fixed lattice. A layer's band edges are calculated apart, in the same functional on a k-mesh, and lined up by the potential at its inner atoms. They are the bulk material's, and lack a thin layer's confinement, though a monolayer's are those of the lone sheet. A crystal's have r²SCAN's shift from spin–orbit coupling, which nothing else has, and a glass's lie in the tails of its bands. The edges of In₀.₅Ga₀.₅As are its own crystal's, unstrained, over the whole zone and with r²SCAN's shift from spin–orbit coupling. The edges of amorphous Al₂O₃ are the mean highest filled and lowest empty levels of 6 bulk cells of about 110 atoms. They lie in its bands' tails, lack spin–orbit coupling, and in HSE06 scatter by 0.16 and 0.10 eV. Learned potentials quenched those cells, which were picked from more for a low energy and a wide gap, and DFT relaxed them.", "known_errors": "Against 36 measured valence offsets at insulators, HSE06 was 0.73 eV off on average (36% of their size), mostly too low. That missed our marks, but beat predicting no change between like cases. Against 21 measured barriers for electrons, counted from either edge of the channel, HSE06 was 0.62 eV off on average (19% of their size). That missed our marks, but beat predicting no change between like cases. Laboratories differ by over 1 eV on several of these pairs, and many samples have an interlayer that these stacks lack. This stack's HSE06 barrier for holes from In₀.₅Ga₀.₅As into amorphous Al₂O₃, as a mean over its interfaces, is 1.04 eV (39%) over one laboratory's measurement. This stack's HSE06 barrier for electrons from the valence edge of In₀.₅Ga₀.₅As into amorphous Al₂O₃, as a mean over its interfaces, is 1.63 eV (48%) under the median of 2 laboratories' measurements. So small an interface with a glass has a dipole of its own: over the unstrained models of SiO₂ on Si(001), HSE06's barrier for holes runs from 3.4 to 4.1 eV, a range of 18%. G₀W₀'s edges aren't shown to be better than the hybrids'. It has no vertex terms or vibrations, its gap of Si is 1.41 eV, or 26% over the 1.12 measured at room temperature, and a start from r²SCAN made seven crystals' gaps 6 to 15% narrower.", "band_offsets": [{"at": "interface 1, the upper (110) face of In₀.₅Ga₀.₅As under Al₂O₃", "from": "In₀.₅Ga₀.₅As", "into": "amorphous Al₂O₃", "barrier for holes, eV": {"HSE06": 4.11, "HISS": 4.7, "TASK": 3.78, "r²SCAN": 3.49}, "barrier for electrons, eV": {"HSE06": 0.81, "HISS": 0.97, "TASK": 1.51, "r²SCAN": 0.69}}, {"at": "interface 2, the lower (110) face of In₀.₅Ga₀.₅As under Al₂O₃", "from": "In₀.₅Ga₀.₅As", "into": "amorphous Al₂O₃", "barrier for holes, eV": {"HSE06": 3.27, "HISS": 3.82, "TASK": 2.85, "r²SCAN": 2.63}, "barrier for electrons, eV": {"HSE06": 1.65, "HISS": 1.85, "TASK": 2.44, "r²SCAN": 1.56}}], "layers": [{"material": "In₀.₅Ga₀.₅As", "heights_angstrom": [-0.3, 18.0], "bulk_gap_eV": {"HSE06": 0.52, "HISS": 0.84, "TASK": 0.83, "r²SCAN": 0.19}, "the edges' shifts by G₀W₀ from HSE06, in the bulk crystal, eV": {"valence": -0.53, "conduction": -0.38}, "HSE06's slope of an electron's energy along z, eV/nm, by a fit that is drawn towards zero where the sites scatter": 0.11}, {"material": "amorphous Al₂O₃", "heights_angstrom": [18.0, 30.1], "bulk_gap_eV": {"HSE06": 5.44, "HISS": 6.51, "TASK": 6.12, "r²SCAN": 4.37}, "HSE06's slope of an electron's energy along z, eV/nm, by a fit that is drawn towards zero where the sites scatter": 0.53}], "this_cell's_own_gap_at_its_k_point_eV": {"HSE06": 1.91, "HISS": 2.19, "TASK": 2.02, "r²SCAN": 1.5}, "structure_in_HSE06": {"lattice_angstrom": [[11.849, 0.0, 0.0], [0.0, 12.458, 0.0], [0.471, -0.313, 30.412]], "symbols": ["As", "Ga", "As", "Ga", "Ga", "As", "As", "Ga", "As", "Ga", "Ga", "As", "In", "As", "In", "As", "As", "In", "In", "As", "In", "As", "As", "In", "As", "As", "Ga", "Ga", "As", "Ga", "As", "As", "Ga", "Ga", "As", "Ga", "In", "As", "As", "In", "As", "In", "In", "As", "As", "In", "As", "In", "As", "Ga", "As", "Ga", "Ga", "As", "As", "Ga", "As", "Ga", "Ga", "As", "In", "As", "In", "As", "As", "In", "In", "As", "In", "As", "As", "In", "As", "As", "Ga", "Ga", "As", "Ga", "As", "As", "Ga", "Ga", "As", "Ga", "In", "As", "As", "In", "As", "In", "In", "As", "As", "In", "As", "In", "As", "Ga", "As", "Ga", "Ga", "As", "As", "Ga", "As", "Ga", "Ga", "As", "O", "H", "O", "H", "O", "O", "O", "O", "O", "H", "O", "H", "O", "O", "Al", "O", "Al", "Al", "Al", "Al", "O", "O", "Al", "Al", "O", "O", "Al", "Al", "O", "O", "O", "O", "O", "Al", "Al", "Al", "O", "O", "Al", "Al", "Al", "O", "O", "Al", "Al", "Al", "O", "Al", "O", "O", "O", "Al", "O", "Al", "Al", "O", "O", "O", "Al", "Al", "O", "O", "O", "Al", "Al", "O", "O", "O", "Al", "O", "Al", "O", "O", "Al", "Al", "O", "O", "Al", "O", "O", "Al", "O", "O", "O", "O", "Al", "O", "O", "Al", "O", "O", "O", "Al", "O", "O", "Al", "Al", "Al", "O", "O", "O", "Al", "O", "Al", "O", "O", "O", "Al", "O", "Al", "O", "O", "Al", "Al", "O", "O", "Al", "Al", "O", "O", "O", "O", "O", "O", "O", "Al", "Al", "O", "O", "Al", "O", "Al", "O", "Al", "Al", "O", "O", "O", "Al", "O", "Al", "Al", "Al", "O", "Al", "O", "Al", "O", "Al", "Al", "O", "O", "O", "O"], "positions_angstrom": [[1.66, 4.14, 0.15], [2.77, 2.11, 0.87], [1.64, -0.01, 0.31], [2.74, 10.31, 0.83], [3.1, 6.2, 0.49], [1.63, 8.24, 0.19], [7.82, 4.14, 0.43], [9.07, 1.91, 0.65], [7.75, -0.18, 0.83], [8.95, 10.02, 0.73], [8.9, 6.45, 0.66], [7.36, 8.26, 0.18], [0.18, -0.09, 2.49], [4.47, 2.12, 2.63], [0.28, 8.22, 2.44], [4.42, 10.26, 2.61], [4.45, 6.17, 2.58], [0.23, 4.14, 2.36], [5.85, -0.05, 2.7], [10.5, 2.04, 2.62], [6.07, 8.22, 2.47], [10.47, 10.25, 2.64], [10.45, 6.2, 2.56], [6.13, 4.17, 2.5], [1.74, -0.06, 4.62], [1.75, 8.22, 4.62], [3.14, 6.16, 4.66], [3.07, 2.06, 4.7], [1.7, 4.12, 4.58], [3.08, 10.31, 4.69], [7.61, -0.05, 4.67], [7.64, 8.25, 4.59], [9.05, 6.19, 4.63], [9.01, 2.02, 4.64], [7.67, 4.11, 4.62], [9.01, 10.32, 4.65], [0.13, 4.1, 6.67], [4.48, 6.16, 6.73], [4.46, 2.03, 6.75], [0.14, -0.05, 6.69], [4.48, 10.32, 6.72], [0.12, 8.25, 6.67], [6.08, 4.1, 6.71], [10.38, 6.18, 6.72], [10.38, 2.02, 6.71], [6.06, -0.04, 6.77], [10.39, 10.34, 6.71], [6.07, 8.24, 6.69], [1.7, 4.1, 8.78], [3.07, 2.04, 8.82], [1.72, -0.05, 8.78], [3.09, 10.33, 8.76], [3.08, 6.18, 8.77], [1.71, 8.26, 8.76], [7.66, 4.1, 8.8], [9.03, 2.03, 8.8], [7.65, -0.04, 8.84], [9.02, 10.34, 8.77], [9.02, 6.18, 8.8], [7.66, 8.25, 8.77], [0.13, -0.05, 10.87], [4.44, 2.03, 10.9], [0.13, 8.26, 10.85], [4.49, 10.33, 10.79], [4.47, 6.17, 10.81], [0.14, 4.09, 10.89], [6.04, -0.03, 10.91], [10.38, 2.03, 10.88], [6.06, 8.24, 10.85], [10.37, 10.34, 10.84], [10.39, 6.17, 10.88], [6.05, 4.09, 10.88], [1.75, -0.08, 12.93], [1.76, 8.26, 12.9], [3.11, 6.18, 12.87], [3.11, 2.01, 13.01], [1.76, 4.1, 12.95], [3.16, 10.33, 12.86], [7.59, -0.01, 13.01], [7.61, 8.23, 12.95], [9.0, 6.18, 12.95], [8.98, 2.03, 12.95], [7.61, 4.11, 12.99], [8.92, 10.36, 12.85], [0.19, 4.11, 15.03], [4.38, 6.17, 14.98], [4.45, 2.0, 15.15], [0.0, -0.11, 14.88], [4.59, 10.4, 14.87], [0.1, 8.33, 14.93], [5.99, 4.09, 15.09], [10.43, 6.18, 14.99], [10.46, 2.06, 14.95], [6.24, 0.0, 15.31], [10.27, 10.3, 14.86], [6.01, 8.22, 15.04], [1.48, 4.26, 17.32], [2.8, 2.03, 17.02], [1.62, -0.09, 16.92], [3.02, 10.31, 16.73], [2.61, 6.45, 16.69], [1.38, 8.49, 17.14], [7.89, 3.87, 16.95], [9.53, 1.84, 17.24], [7.82, 0.0, 17.44], [8.93, 10.28, 16.93], [9.01, 6.05, 17.0], [7.57, 8.09, 17.17], [3.39, 1.45, 18.9], [3.98, 10.41, 18.0], [3.58, 6.63, 18.33], [7.12, 3.99, 18.24], [10.76, 2.79, 18.44], [10.33, 9.97, 18.3], [9.95, 5.53, 18.85], [3.39, 0.54, 28.24], [4.74, 9.57, 28.47], [4.65, 5.9, 29.75], [8.04, 1.98, 28.27], [9.05, -0.48, 32.51], [10.58, 9.8, 29.48], [10.51, 6.6, 29.34], [7.95, 11.38, 23.96], [2.29, -4.1, 20.35], [6.31, 13.12, 20.77], [6.55, -3.96, 25.9], [5.99, 0.66, 25.27], [6.84, 5.3, 26.29], [3.54, 14.59, 21.68], [-3.04, 15.36, 25.35], [1.75, 0.31, 27.82], [-12.24, 12.87, 23.06], [-2.78, 11.46, 27.97], [4.27, 3.41, 24.05], [14.19, 0.56, 24.49], [1.96, -2.8, 23.72], [3.2, 10.89, 24.14], [-1.19, 13.65, 21.7], [0.3, 8.27, 27.58], [-1.08, -2.15, 26.37], [-9.8, -0.2, 26.04], [1.84, 1.78, 21.8], [-3.93, 0.33, 27.72], [-0.62, 5.33, 25.26], [-8.97, 8.18, 23.83], [-4.72, -2.65, 26.91], [-0.7, 1.8, 19.95], [11.18, 9.93, 21.98], [5.75, 10.72, 27.68], [-4.14, 0.46, 25.96], [-13.62, 1.41, 26.88], [10.72, -0.98, 28.77], [13.94, 0.13, 19.29], [4.31, 5.02, 23.34], [-3.09, 7.65, 19.88], [8.98, 3.04, 27.15], [1.41, 0.5, 22.97], [-5.72, 21.18, 24.18], [11.18, 1.55, 24.37], [10.21, 4.18, 22.23], [6.69, 7.94, 21.39], [-6.89, 13.66, 28.08], [7.03, 8.44, 19.62], [0.9, 6.39, 25.39], [3.59, 18.48, 24.91], [11.04, -1.23, 23.3], [-2.35, 13.73, 25.23], [19.94, -1.27, 20.77], [2.06, 2.23, 24.96], [-1.16, 13.16, 29.49], [10.12, 6.7, 24.62], [-9.96, 10.1, 20.54], [-14.69, 13.86, 22.24], [-11.61, 3.83, 25.86], [5.19, 6.58, 23.18], [-0.92, 3.59, 20.72], [1.18, 19.27, 27.14], [0.94, 14.43, 27.82], [-1.19, 8.24, 28.61], [1.09, 13.81, 20.27], [10.4, 15.95, 28.31], [-2.58, 7.02, 26.15], [-1.14, 10.03, 24.6], [-1.43, -3.59, 23.19], [4.98, 4.06, 19.15], [-1.0, 17.66, 28.34], [-1.79, 10.72, 20.78], [1.18, -2.51, 22.16], [10.98, -1.13, 19.22], [12.98, 3.2, 22.52], [0.5, -1.01, 27.96], [5.23, 0.4, 22.08], [-1.39, 12.91, 19.07], [-2.87, 10.09, 26.78], [4.81, 8.16, 26.12], [-6.92, 11.46, 26.3], [13.81, 6.61, 23.92], [6.93, 4.74, 24.66], [-3.81, 12.97, 21.12], [4.08, 0.73, 24.16], [7.59, 3.29, 24.11], [-6.48, 5.43, 27.07], [5.16, 9.02, 19.59], [3.86, 7.84, 19.58], [5.93, -6.14, 21.61], [-1.22, -5.32, 23.0], [-6.42, 15.01, 29.02], [-4.33, 7.0, 26.07], [9.45, 8.36, 27.27], [4.85, 10.61, 20.34], [19.19, 5.37, 20.54], [-5.4, -3.21, 22.55], [-4.13, 16.75, 27.48], [-2.91, 12.88, 23.72], [2.77, 4.08, 20.24], [3.32, 11.03, 25.98], [-5.59, 11.56, 20.07], [1.32, 16.12, 27.25], [8.86, 10.27, 24.96], [12.59, 17.72, 27.94], [6.95, 15.76, 28.85], [1.66, 4.61, 21.5], [2.52, 9.71, 26.82], [11.13, 4.37, 23.72], [4.81, 1.96, 23.0], [12.5, 9.94, 26.77], [-4.1, -1.98, 22.4], [6.28, -0.14, 28.29], [-6.84, 14.25, 26.34], [12.54, 9.68, 24.92], [0.79, -1.29, 19.73], [-0.57, 8.53, 20.68], [-8.96, 6.96, 27.43], [11.3, 4.4, 19.06], [-7.33, 7.64, 24.4], [10.19, 18.09, 26.76], [5.44, 4.5, 21.92], [9.73, 9.09, 19.73], [6.44, 1.96, 23.89], [4.01, -9.78, 20.0], [4.97, 10.18, 22.11], [3.79, 5.28, 19.41], [8.99, 18.47, 20.25], [3.2, 11.27, 20.25], [12.57, 5.71, 20.43], [-5.92, 2.29, 20.42], [0.46, 2.99, 24.3], [6.25, -0.78, 24.19], [4.75, -0.86, 23.24], [6.23, 4.01, 20.41], [15.54, 15.24, 25.58], [4.52, 6.49, 20.52], [-12.62, 1.85, 28.24], [-3.11, -9.33, 22.61], [-8.07, 18.06, 26.64], [12.42, 7.08, 22.72], [3.73, 8.56, 27.51], [0.79, 7.39, 20.91], [2.62, 5.43, 22.73], [9.83, 5.92, 21.87], [2.99, -8.48, 26.74], [8.04, -2.59, 19.7]]}, "run_times": ["r²SCAN relaxation (262 atoms): 150 s on 16 vCPUs (AMD EPYC).", "r²SCAN single point with a search for lower states in the DFT code (262 atoms): 126 s on 32 vCPUs (AMD EPYC).", "HSE06 relaxation (262 atoms): 30 s on one H200.", "HSE06 single point with a search for lower states in the DFT code (262 atoms): 59 s on one H200.", "HISS single point with a search for lower states in the DFT code (262 atoms): 85 s on one H100.", "TASK single point with a search for lower states in the DFT code (262 atoms): 118 s on 32 vCPUs (AMD EPYC)."]}